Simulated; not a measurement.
{"formula": "Rb3AcNp2S6", "space_group": "C2/m", "property": "magnetic ground state among collinear orders", "method": {"name": "r²SCAN+rVV10", "program": "dft", "known_error": "On compounds of Ce, Yb and the actinides in our tests, it told rightly whether a magnet has a net moment or is an antiferromagnet in 29 of 41, and gave moments to 30 of 43 that have no magnetic order."}, "notes": ["The moments are spins alone, and a site's is that within a sphere whose radius is about 0.4 of its atom's shortest bond.", "The values with spin–orbit coupling rest on a further run, with no atom moved and the spins started along c. All the others leave it out. A small change in an actinide's spin doesn't show that the coupling matters little.", "A partly filled 5f shell has several states in r²SCAN, and a calculation can end in one that is up to 0.1 eV per atom above the lowest, with another gap and another ranking of the magnetic orders.", "The moments on neptunium are the spins alone, without the orbital moment, which opposes the spin and is usually as large or larger. The real moments on neptunium, and their order, may be quite different, or they may vanish.", "r²SCAN puts the filled 5f levels of neptunium too high and the empty ones too low, so the real gap may be much wider than r²SCAN's.", "With spin–orbit coupling a gap in r²SCAN+rVV10 is usually too narrow, so it needn't be nearer the real one than the gap without."], "caution": "Some of these results are doubtful; see the notes after them.", "values": {"magnetic_order": "ferromagnetic", "kind_of_order_is_decided_in_this_method": false, "net_moment_μB_per_formula_unit": 8.0, "magnetisation_T": 0.26, "site_moments_μB": {"Np": 3.67}, "with_spin_orbit": {"sizes_of_spin_moments_μB": {"Np": 3.52}, "net_spin_moment_μB_per_formula_unit": 7.75}, "without_it_on_the_same_k_points": {"sizes_of_spin_moments_μB": {"Np": 3.67}, "net_spin_moment_μB_per_formula_unit": 8.0}, "list_of_orders": null}, "structure": {"cell": {"a": 7.385, "b": 12.791, "c": 7.992, "beta": 107.97}, "sites": [["Rb", "2a", 0, 0, 0], ["Rb", "4g", 0, 0.3353, 0], ["Ac", "2d", 0, 0.5, 0.5], ["Np", "4h", 0, 0.1668, 0.5], ["S", "4i", 0.2198, 0, 0.6996], ["S", "8j", 0.2402, 0.3266, 0.7001]], "relaxed_in": "r²SCAN+rVV10", "starting_structure": "a calculated one from the Alexandria database"}, "ground_state": {"method": "r²SCAN+rVV10", "program": "dft", "energy_above_hull_meV_per_atom": 5}, "notes_on_the_results": {"notes": ["The magnetic order is undecided, since the lowest states are too close to rank with confidence. One of them has opposed spins and no net moment, and the values are for another.", "This is the lowest state found from 11 collinear starts. With the full k-points, and relaxed only where that promised a gain, the best other state lies within 0.1 meV per Np of it. The gap depends on the order: in r²SCAN+rVV10 and on the same k-points, another state, with opposed spins and no net moment, has a gap that is 0.13 eV wider.", "The runs that ranked the magnetic orders may have filled the f orbitals differently, so the energies of the first, rougher runs aren't listed.", "A run with spin–orbit coupling can settle in several states, so it was started both afresh and from the saved density of a run without the coupling. The start from the density gives the values with the coupling, since it ended 181 meV per Np atom below the fresh start, which had a gap of 0.22 eV. These starts can't rule out a still lower state. Each run that read the density was on the DFT code, and its time includes a repeat of the run that saved it."]}}